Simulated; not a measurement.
{"formula": "Rb2TcBr4Cl2", "space_group": "I4/mmm", "property": "band gap", "method": {"name": "HSE06, without phonons or spin–orbit coupling", "program": "dft", "known_error": "In our one test on a magnet of a 4d or 5d metal HSE06's gap was about 2 eV wider than the measured one, and in 44 magnetic insulators of 3d metals it missed by 0.7 eV on average."}, "notes": ["Whether the gap is direct is judged in the zone of the magnetic cell, which is twice as large as the crystal's primitive cell and folds its bands.", "Excitations within a partly filled d shell can absorb light far below this gap.", "The remaining notes are on the crystal's structure and ground state.", "r²SCAN+rVV10 can choose the wrong magnetic order, or give one to a crystal that really has none."], "values": {"band_gap_eV": 2.69, "gap_type": "direct", "least_direct_gap_eV": 2.69}, "structure": {"cell": {"a": 7.281, "c": 10.128}, "sites": [["Rb", "4d", 0, 0.5, 0.25], ["Tc", "2a", 0, 0, 0], ["Br", "8h", 0.2447, 0.2447, 0], ["Cl", "4e", 0, 0, 0.2331]], "relaxed_in": "r²SCAN+rVV10", "starting_structure": "a calculated one, made by putting other elements into a structure from the Materials Project or the Crystallography Open Database and relaxing it with the learned potential PET-OMat"}, "ground_state": {"method": "r²SCAN+rVV10", "program": "dft", "energy_above_hull_meV_per_atom": 4, "band_gap_eV": 1.86, "magnetic_order": "antiferromagnetic"}, "run_times": {"this_property": ["HSE06 single point with band energies (18 atoms, 16 k-points, bands at 4 k-points, spin-polarised): 29 s on 16 vCPUs (AMD EPYC)."]}}